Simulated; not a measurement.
{"film": "amorphous In–Ga–Zn oxide (In:Ga:Zn = 4:1:1)", "defect": "one H in an oxygen vacancy", "series": "Single H atoms in oxygen vacancies in amorphous In–Ga–Zn oxide (In:Ga:Zn = 4:1:1), from site to site", "method": "Plane-wave PAW DFT in our DFT code, at the one k-point (¼, ¼, ¼) and at the film's own fixed lattice. r²SCAN found the structures, with the middle of a smooth cutoff at 330 eV in the searches and then at 540 eV. HSE06, DD-PBE0 and HISS are single points at those structures, at 510 eV. DD-PBE0 has 1/ε∞ = 0.257 of exact exchange, by the film's calculated ε∞, and HISS is a double range-separated hybrid. An even number of electrons was relaxed without spin, and then tested for a lower magnetic state in r²SCAN, but in the hybrids only at saddles with a narrow gap. \"HSE06, relaxed\" is no single point, but has each structure converged again in HSE06. At each charge DFT relaxed starting structures about the site, and for a full shell that stayed there a learned potential proposed more. The lowest form at the site was taken, which needn't be the lowest in the cell. Where hops were searched, it then settled, step by step, into any lower minimum that it reaches with its electrons kept, either over less than 0.2 eV or, if that minimum is no hop away, by a way no higher than its lowest hop. Values are for the settled form unless they say otherwise. Only forms with the H on metal were searched, and a hydroxyl beside trapped electrons may lie lower. Further electrons count as the defect's if a metal within 4.2 Å of the H has a good share of them, so their trap may be a new bond beside it. Some starts at −1 moved metals or an O by 1 to 3 Å to make room for one, and how fast such a form arises is unknown. The learned potential followed up only the first round of those starts, and only where that gave a new or lower form. A formation energy has the Fermi level at the conduction edge, counts O from ½O₂ and H from ½H₂ at rest, and has Kumagai and Oba's correction for a charge's images. A level (q/q′) is the Fermi level at which those charges tie. Levels are counted from the same method's conduction edge in the perfect cell, with its atoms at rest, so a negative one is in the gap and a positive one in the band. That edge is at Γ, from a 2×2×2 mesh. Electrons that spread over more than a quarter of the atoms are the band's, and give no value. Atoms' shares and charges, lengths and harmonic wavenumbers are r²SCAN's. A free energy adds the ideal gas and three modes for each atom that comes or goes, and no other change in the film's vibrations or edges. To see whether the glass itself had relaxed, each full shell's form was undone, with any missing O put back in the best of up to 25 holes. A form one hop away wasn't, and may include such a gain. It's the end of one of the lowest few hops, and others may end lower. In, Ga and Zn count as bonded to O within 2.65, 2.35 and 2.5 Å, and to H within 2.45, 2.2 and 2.25. A bond to O is broken or made if it passes that by 0.15 Å on both sides. Coordinates are in Å from the O, the vacant site, the H or the middle of two H.", "film's_making": "The film is modelled by 7 cubic, periodic and stoichiometric cells of 174 atoms, with no surface and no hydrogen of their own. A learned potential cooled each from a melt, at 10 K/ps from 1,900 to 700 K, at no pressure. 1 more of this film's cells was dropped for beginning to crystallise. r²SCAN relaxed the cells to zero pressure, though a cube keeps a shear stress of about 1 GPa, and aged them: it put a vacancy (neutral, and +2) or a proton at each O, or a hydride beside each metal atom, relaxed, undid that and relaxed again, and kept any form that was over 0.04 eV lower with no O–O or metal–metal bond. A wider search can still find lower ones. A sputtered or ALD film isn't made so, and its structure may differ.", "known_errors": "At 34 sites r²SCAN's search was repeated with twice the effort and another seed. Of their 60 forms, 49 kept their energy within 0.05 eV. Seven came out lower, by up to 0.4 eV (about 30% of r²SCAN's gap), and four higher, by up to 0.75. Forms in five compositions were relaxed again in cells eight times as large, in r²SCAN at the lower cutoff and with no new search. Some bare vacancies then gave their electrons to the band, and fell by 0.4 to 1.5 eV (30% of r²SCAN's gap or more), so the small cell can hold forms that a film wouldn't. They were all three neutral ones whose filled level lay within 0.3 eV of the conduction edge, three of 13 from there to 0.7, and seven of nine at +1 within 0.6, but none of 13 deeper forms. With electrons kept at the defect, 39 levels moved by 0.05 eV (root mean square; 4% of that gap), and 81 formation energies by 0.06, but 20 others, in which more than five atoms move over 0.5 Å, by 0.18 (15%). At the same structures, 16 r²SCAN levels differed in VASP by 0.04 eV, and 40 formation energies by 0.07 (root mean squares; 3 and 5% of the gap). From each method's conduction edge, 29 levels lay on average 0.57 eV higher in r²SCAN than in the RPA with G₀W₀'s edge, and 0.40 higher in HSE06 (19 and 14% of G₀W₀'s gap). DD-PBE0's and HISS's differed from the RPA's by 2 and 5% of it (root mean squares), though their gaps are 17% wider. Those tests were made before starts that rearrange the film were added at −1. With about twice the starts, that form's energy then stayed within 0.05 eV at 11 of 16 sites, fell at two, by up to 0.7 eV (about half of r²SCAN's gap), and rose at three, by up to 0.5. In cells eight times as large, 20 forms with two electrons trapped beside one H were relaxed again too. Five of the nine whose filled level lay over r²SCAN's conduction edge or within 0.3 eV of it gave them to the band, but none of 11 deeper ones. With their electrons kept, their levels moved by 0.05 eV (root mean square; 3% of r²SCAN's gap). ", "lab_check": "We found no measured thermodynamic level or formation energy of this defect in an amorphous film, so those and their trends with composition are unchecked. In crystalline ZnO, r²SCAN makes H on an O site a shallow donor, as is observed. Five of hydrogen's harmonic wavenumbers in crystalline ZnO and In₂O₃ were 5.3% from measured ones in r²SCAN (root mean square, with the stretches' anharmonicity taken out), which just misses our bar of 5%. This defect's two were 8% low and 5% high. HSE06's gap of amorphous InGaZnO₄ is 21% under measured ones, and DD-PBE0's and HISS's are 8 to 9% over.", "cell": {"atoms": "In48 Ga12 Zn12 O102", "side_Å": 13.16, "film's_density_g/cm³": 6.37}, "site": "cell 1, site 98 (In4), an O that was chosen at random, apart from its cell's others", "that_O_in_the_perfect_film": {"its_metals_(and_how_many_O_each_has)": "In at 2.12 Å (5 O), In at 2.15 Å (5 O), In at 2.17 Å (5 O), In at 2.20 Å (5 O)", "Bader_charge_e": -1.29, "electron's_potential_energy_over_the_mean_at_O_eV": -0.23, "atoms_within_3.5_Å_xyz": "O 0.00 0.00 0.00; In -1.31 -1.58 0.53; In 0.52 0.66 1.98; In -0.74 1.20 -1.64; In 1.99 -0.67 -0.67; O 0.84 -0.13 -2.52; O 2.32 -0.20 1.31; O -0.62 -1.11 2.58; O -2.83 -0.20 0.63; O -1.47 2.58 -0.16; O -1.46 -2.06 -1.63; O 1.42 -2.62 -1.24; O 0.87 2.66 1.62"}, "cell's_gap_eV": {"r²SCAN": 1.07, "HSE06": 2.11, "DD-PBE0": 2.86, "HISS": 2.98, "HSE06, relaxed": 2.19}, "calculated_static_permittivity_in_the_correction": 14.0, "charges": [{"charge": "+1", "starting_structures": "28", "hydrogen_is": "H on metal", "hydrogen": [{"nearest_O_Å": 2.659, "its_metals": "In at 1.80 Å (4 O), In at 2.03 Å (4 O)", "Bader_charge_e": -0.42}], "from_the_chosen_site_Å": 1.38, "film's_change": {"furthest_move": "O by 1.31 Å", "move_over_0.5_Å": "7 O, 5 In and 1 Zn", "bonds_broken": "4 In–O and 1 Zn–O", "bonds_made": "10 In–O and 1 Zn–O"}, "atoms_within_3.5_Å_xyz": "H 0.00 0.00 0.00; In 1.16 -1.38 -0.06; In -1.46 0.16 -1.40; O -2.18 1.52 0.03; O -0.17 -1.37 -2.30; O 1.17 -1.19 2.15; O -0.03 1.67 2.21; O -0.10 1.40 -2.48; In -0.71 -0.13 2.88; O 0.11 -3.12 0.03; O -3.04 -1.19 0.64; O 3.03 -1.50 -0.86; In -1.80 -2.87 0.85; O 0.76 3.41 0.18", "H's_wavenumbers_cm⁻¹": [1563, 967, 413], "formation_energy_eV": {"r²SCAN": 2.91, "HSE06": 3.07, "DD-PBE0": 3.42, "HISS": 3.89, "HSE06, relaxed": 3.13}, "of_which_the_images'_correction_in_r²SCAN_eV": 0.12, "a_lower_form_one_hop_away": {"hop": "from H on metal to a hydroxyl", "barrier_in_r²SCAN_eV": 1.15, "formation_energy_eV": {"r²SCAN": 2.74, "HSE06": 2.92, "DD-PBE0": 3.29, "HISS": 4.02, "HSE06, relaxed": 2.99}}, "to_add_for_a_free_energy_eV": {"note": "Those two gases can't be in equilibrium together. In H₂, water sets a far lower potential for O, which wasn't calculated."}}, {"charge": "0", "starting_structures": "4, of which 4 gave electrons to the conduction band", "no_form": "r²SCAN found none here, and the hybrids weren't tried."}, {"charge": "−1", "starting_structures": "72, of which 61 gave electrons to the conduction band, 1 trapped their charge elsewhere in the film and 1 went to another place or bonding", "hydrogen_is": "H on metal", "hydrogen": [{"nearest_O_Å": 2.435, "its_metals": "In at 1.85 Å (4 O), In at 1.99 Å (4 O), In at 2.35 Å (4 O)", "Bader_charge_e": -0.47}], "trapped_electrons": {"of_the_highest_filled_level": "In with 4 O has 12% (and gains 0.39 e), In with 4 O has 11% (and gains 0.43 e), In with 4 O has 10% (and gains 0.29 e)", "closest_of_those_metals": "In–In at 2.99 Å, against 3.23 in the perfect film"}, "from_the_chosen_site_Å": 2.52, "film's_change": {"furthest_move": "O by 1.19 Å", "move_over_0.5_Å": "2 O and 1 Zn", "bonds_broken": "3 In–O and 1 Zn–O", "bonds_made": "3 In–O and 1 Zn–O"}, "atoms_within_3.5_Å_xyz": "H 0.00 0.00 0.00; In -0.08 -1.78 0.51; In 1.10 1.49 -0.72; In -2.14 0.84 0.49; O 1.18 -0.19 -2.12; O 0.91 -0.99 2.24; O -2.09 -1.22 0.98; O -2.19 0.11 -1.59; O 1.26 2.16 1.20; In -0.75 0.20 -3.05; O -0.15 2.22 -2.36; O 0.26 -3.07 -1.18; O -1.61 1.20 2.66", "H's_wavenumbers_cm⁻¹": [1483, 734, 711], "trapped_electrons'_Kohn–Sham_level_eV": {"r²SCAN": 0.1, "HSE06": -0.35, "DD-PBE0": -1.03, "HISS": -0.75}, "formation_energy_eV": {"r²SCAN": 5.26, "HSE06": 4.89, "DD-PBE0": 4.6, "HISS": 4.98}, "of_which_the_images'_correction_in_r²SCAN_eV": 0.09, "to_add_for_a_free_energy_eV": {"for its H, against 0.05 bar of H₂": {"100 °C": 0.3}, "note": "Those two gases can't be in equilibrium together. In H₂, water sets a far lower potential for O, which wasn't calculated."}}], "level_(+1/−1)_from_the_conduction_edge_eV": {"r²SCAN": 1.17, "HSE06": 0.91, "DD-PBE0": 0.59, "HISS": 0.55}, "that_level_with_the_lower_forms_one_hop_away_eV": {"r²SCAN": 1.26, "HSE06": 0.98, "DD-PBE0": 0.65, "HISS": 0.48}, "stable_charge_at_the_conduction_edge,_before_any_hop": {"r²SCAN": "+1", "HSE06": "+1", "DD-PBE0": "+1", "HISS": "+1"}, "those_methods_agree_on_it": true, "formation_energy_of_this_site's_vacancy_with_no_H,_before_any_settling_elsewhere,_by_charge_eV": {"+2": {"r²SCAN": 2.11, "HSE06": 2.32, "DD-PBE0": 3.0, "HISS": 3.39, "HSE06, relaxed": 2.42}, "0": {"r²SCAN": 3.6, "HSE06": 3.61, "DD-PBE0": 3.68, "HISS": 4.42, "HSE06, relaxed": 3.53}}, "energy_of_filling_it_from_H₂,_for_each_H,_with_electrons_at_the_conduction_edge_eV": {"from charge 0 to +1": {"r²SCAN": -0.69, "HSE06": -0.54, "DD-PBE0": -0.26, "HISS": -0.53, "HSE06, relaxed": -0.4}, "from charge +2 to +1": {"r²SCAN": 0.8, "HSE06": 0.75, "DD-PBE0": 0.42, "HISS": 0.49, "HSE06, relaxed": 0.71}}, "notes": ["At charge −1, in r²SCAN, the highest filled level lies over the conduction edge or within 0.3 eV of it, so in a larger cell the band may take its electrons.", "At charge −1, relaxing in HSE06 led to another structure, with a move of 0.8 Å, so that has no value.", "At charge −1, the film doesn't go back once the defect is undone, but in r²SCAN stays 0.06 eV over where it began."], "note_on_the_runs": "A run of rough relaxations has up to four, with the time of all and the steps of the longest.", "run_times": ["rough r²SCAN relaxations of a search, in our DFT code, 21 runs (174 atoms): 38 to 867 s each on 8 vCPUs (AMD EPYC).", "relaxations with a learned potential, and not DFT, 2 runs (174 atoms): 4 to 8 s each on one shared H100.", "rough r²SCAN relaxations of a search, in our DFT code, 34 runs (174 atoms): 149 to 2,110 s each on 4 vCPUs (AMD EPYC, Intel Xeon).", "r²SCAN relaxation and single point, in our DFT code, 3 runs (174 atoms): 215 to 595 s each on 8 vCPUs (AMD EPYC, Intel Xeon).", "single points in HSE06, DD-PBE0, HISS, with the search for lower states, in our DFT code, 2 runs (174 atoms): 53 s each on one H200.", "HSE06 relaxation and single point, in our DFT code, 2 runs (174 atoms): 22 to 26 s each on one H200.", "r²SCAN force constants by finite differences, in our DFT code, 3 runs (174 atoms): 259 to 496 s each on 8 vCPUs (AMD EPYC, Intel Xeon).", "single points in HSE06, DD-PBE0, HISS, with the search for lower states, in our DFT code (174 atoms): 41 s on one H100.", "HSE06 relaxation and single point, in our DFT code (174 atoms): 25 s on one H100.", "the molecule O₂ in each method, in our DFT code (2 atoms): 58 s on one H200.", "the molecule H₂ in each method, in our DFT code (2 atoms): 136 s on one H200.", "r²SCAN relaxation and single point, in our DFT code (174 atoms): 14 s on one H200.", "single points in r²SCAN, HSE06, DD-PBE0, HISS, with the search for lower states, in our DFT code (174 atoms): 149 s on one H200.", "single points in HSE06, with the search for lower states, in our DFT code (174 atoms): 40 s on one H200."]}